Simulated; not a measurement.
{"formula": "Sc2RhCu", "space_group": "Pmma", "property": "plasma frequency and Fermi velocity", "method": {"name": "r²SCAN", "program": "The DFT code and BoltzTraP2 26.3.1", "known_error": "In our tests on 28 metals, its plasma frequencies missed the measured ones by 13% in the median and were mostly too high, most of all in the magnets Fe and FeSn, at 1.7 and 2.6 times the measured."}, "notes": ["BoltzTraP2 interpolated the bands from 632 irreducible k-points. The sums over the Fermi surface are at 300 K, without spin–orbit coupling. The plasma frequency is Drude's, unscreened. All electrons are taken to have one mean free path λ, which isn't calculated. Correlations that make electrons heavier are left out."], "caution": "The crystal's structure or ground state is in some doubt; see the notes after the results.", "values": {"plasma_frequency_eV": 4.55, "rms_fermi_velocity_1e5_m_per_s": 5.07, "resistivity_times_mean_free_path_1e-16_ohm_m2": 12.7, "lowest_plasma_frequency_eV": 3.69, "highest_plasma_frequency_eV": 5.08, "resistivity_times_mean_free_path_along_best_axis_1e-16_ohm_m2": 10.2, "resistivity_times_mean_free_path_along_worst_axis_1e-16_ohm_m2": 18.5}, "structure": {"cell": {"a": 4.564, "b": 3.198, "c": 9.197}, "sites": [["Sc", "2e", 0.25, 0, 0.121], ["Sc", "2e", 0.25, 0, 0.6258], ["Rh", "2f", 0.25, 0.5, 0.8719], ["Cu", "2f", 0.25, 0.5, 0.3644]], "relaxed_in": "r²SCAN", "starting_structure": "a calculated one from the Alexandria database"}, "ground_state": {"method": "r²SCAN", "program": "dft", "energy_above_hull_meV_per_atom": 1, "magnetic_order": "none"}, "notes_on_the_results": {"notes": ["The plasma frequency is 5.08 eV along b, 4.75 along a and 3.69 along c, with a root mean square of 4.55. On their own k-mesh, these sums have 0.52 states per eV and atom at the Fermi level.", "The resistivity times λ is 10.2 × 10⁻¹⁶ Ω m² along b, 11.9 along a and 18.5 along c, with a harmonic mean of 12.7.", "The remaining notes are on the crystal's structure and ground state.", "Learned potentials relaxed some other structures of this formula and put them higher, and DFT didn't calculate them, so one may still be lower."]}, "run_times": {"this_property": ["r²SCAN single point with band energies (8 atoms, 324 k-points, bands at 112 k-points): 18 s on 4 vCPUs (AMD EPYC).", "r²SCAN single point with band energies, 4 runs (8 atoms, 324 k-points): from 10 s (bands at 264 k-points) to 15 s (bands at 632 k-points) on 16 vCPUs (AMD EPYC), summing to 46 s.", "BoltzTraP2, band interpolation and Boltzmann transport, 3 runs (8 atoms, 6 bands): from 4 s (264 irreducible k-points) to 9 s (632 irreducible k-points) on 4 vCPUs, summing to 18 s.", "Together these used 15 vCPU-minutes."]}}